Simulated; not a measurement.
{"formula": "Si3P4", "space_group": "P-43m", "property": "point defect", "of": {"defect": "P vacancy"}, "method": {"name": "r²SCAN supercell at one k-point, searched from several starting structures in PBEsol, corrected for its size, and set against HSE06's band edges", "program": "VASP 6.6.1, with our DFT code for the band edges and the permittivity, and pydefect 0.10.1 for the correction", "known_error": "Seven anion vacancies' levels were 0.6 eV from measured ones on average; formation energies were 0.5 eV off for Schottky and Frenkel pairs, nearly all in halides, and a like calculation of neutral oxygen vacancies was 0.8 eV off."}, "caution": "Some of these results are doubtful; see the notes after them.", "structure": {"cell": {"a": 5.083}, "sites": [["Si", "3c", 0, 0.5, 0.5], ["P", "4e", 0.2274, 0.2274, 0.2274]], "relaxed_in": "r²SCAN", "starting_structure": "a calculated one from the Alexandria database"}, "values": {"host_band_gap_eV": 1.02, "stable_charges": [1, 0, -1], "transition_levels": [{"charges": "+1/0", "above_valence_band_eV": 0.41, "below_conduction_band_eV": 0.6}, {"charges": "0/-1", "above_valence_band_eV": 0.72, "below_conduction_band_eV": 0.29}], "formation_energy_with_fermi_level_at_valence_band_top_eV": {"+2": 2.51, "+1": 2.09, "0": 2.5, "-1": 3.23}, "formation_energy_with_fermi_level_in_mid_gap_eV": 2.5, "growth_for_these_energies": {"favours_the_defect": "most", "chemical_potentials_from_elements_at_0_K_eV": {"P": -0.11}, "in_equilibrium_with": ["the phases into which the crystal would decompose, in its place", "solid SiP from the Materials Project", "solid SiP₂ from the Materials Project"]}, "unpaired_electrons": {"+1": 0, "0": 1, "-1": 0}, "capture_of_a_carrier": {"charge_before": 1, "captures": "electron", "zero_phonon_line_eV": 0.6, "relaxation_energy_eV": 0.22, "mean_phonon_energy_meV": 27, "huang_rhys_factor": 8.1, "classical_barrier_to_nonradiative_capture_eV": 0.17, "emission_peak_if_radiative_eV": 0.39, "emission_width_at_300_K_eV": 0.26}}, "ground_state": {"method": "r²SCAN", "program": "our DFT code", "energy_above_hull_meV_per_atom": 31, "magnetic_order": "none"}, "notes_on_the_results": {"notes": ["Charges from +3 to −1 were calculated, in a supercell of 56 atoms whose images lie 10.2 Å apart. There, at one mean-value k-point, away from Γ, VASP relaxed 13 defect structures with PBEsol, and then, with r²SCAN, the best at each charge that the defect held. A relaxation stops, often at its first step in the second functional, once it is predicted to gain under 4 meV more in the first or 8 meV in the second, and that gain is counted. One that runs out of steps may have up to 50 meV left. The size correction (after Kumagai and Oba) uses a static permittivity of 13.1.", "Aligned by the mean electrostatic potential, HSE06's valence-band top lies 0.31 eV below r²SCAN's, and its conduction-band bottom 0.08 eV above r²SCAN's, whose gap is 0.63 eV with the supercell's settings. Unless it is said below, a deep level stays put while those edges move, so its depth changes by that edge's shift.", "At a charge of +1, its 3 nearest Si (at first 2.27 Å away) move by up to 0.3 Å inwards. At a charge of 0, with one unpaired electron and 38% of the atoms' spin on one Si, its 3 nearest Si (at first 2.27 Å away) move about 0.15 Å inwards. At a charge of −1, its 3 nearest Si (at first 2.27 Å away) move by 0.1 to 0.7 Å inwards.", "These energies put the crystal 31 meV per atom above its competing phases of other formulas, so it is taken as level with them, which narrows the chemical potentials' range or fixes them.", "At a charge of +1 the defect can capture an electron from the conduction-band bottom, which frees 0.60 eV. The atoms then move, by 3.0 amu^½ Å in mass-weighted distance, and give 0.22 eV to phonons, so the emission peaks at 0.39 eV. By the forces that set off that motion, the phonons' mean energy is 27 meV, and so the Huang–Rhys factor is 8.1. That makes the band 0.18 eV wide at half its height in the cold, and 0.26 eV at 300 K. The two states' parabolas cross 0.17 eV up, which is the classical barrier to capture without light. Any error in HSE06's gap passes into these energies. Stiff modes rule the phonons' mean energy, so the Huang–Rhys factor is a lower bound. In our tests in GaN, this method's emission peaks were 0.15 to 0.9 eV too low.", "Not every starting structure settled in the search for a distortion that traps an electron at a charge of +1, so a lower state at a charge of 0 may have been missed.", "With the Fermi level at the valence-band top, the formation energy is 3.20 eV at a charge of +3. By these runs that charge is never stable, and in a larger cell the defect may not keep it.", "At a charge of +2, where it isn't stable, the last carriers may be the band's own, which only so small a cell holds near the defect. The depth of the level (0/−1) is nearly all the valence-band top's move to HSE06's and the size correction, so it may in truth be shallow.", "The remaining notes are on the crystal's structure and ground state.", "At its size, the gap in r²SCAN is typically 20 to 40% too narrow, by our tests, and can be under half the real one."]}, "run_times": {"this_property": ["Our DFT code, r²SCAN single point (7 atoms, 5×5×5 k-mesh): 3 s on 4 vCPUs (Intel Xeon 6975P-C).", "Our DFT code, HSE06 single point with band energies (7 atoms, 108 k-points, bands at 2 k-points): 15 s on 16 vCPUs (AMD EPYC).", "Our DFT code, r²SCAN single point with band energies (7 atoms, 128 k-points, bands at 4 k-points): 4 s on 4 vCPUs (AMD EPYC).", "Our DFT code, r²SCAN DFPT Γ-point phonons, permittivity and Born charges with their ground state (7 atoms, 500 k-points, 14×14×14 k-mesh for the density and further k-points of its own for the field's response): 45 s on 16 vCPUs (AMD EPYC).", "pydefect, finite-size charge corrections, 15 runs: 2 to 3 s each on 4 vCPUs (AMD EPYC), summing to 44 s.", "Its runs, timed or not, include those on the perfect crystal, and any on an element, but not those behind its hull of competing phases."]}}